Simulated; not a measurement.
{"formula": "CaRh2Ge2", "space_group": "I4/mmm", "property": "thermal expansion", "method": {"name": "the quasi-harmonic approximation to first order (Grüneisen's relation), by finite displacements in r²SCAN", "program": "The DFT code for the forces and stresses, with our own scripts for the phonons and their sums", "known_error": "In our test of r²SCAN on 24 metals, mostly elements, the mean coefficient near 300 K was typically 10% from the measured one, and nine in ten were within 27%, while along an axis r²SCAN and PBEsol differed by up to 7 × 10⁻⁶/K in seven metals, and by 17 in a layered one."}, "notes": ["The phonons are frozen waves at 3 special wavevectors, in supercells of up to 10 atoms, with the crystal pulled and pushed by up to 0.8%.", "The modes and the stiffness are kept as at 0 K, so above 300 K a real crystal's coefficient usually rises further than these do.", "The full quasi-harmonic approximation, which lets the crystal soften as it swells, is no surer than the first order. Here the full approximation takes each frequency as a straight line in the strain. In our test on seven cubic crystals, a fifth to a third of its rise over the first-order value came from that simplification.", "In our test, a finer set of wavevectors typically moved the Grüneisen parameter of a group of modes by under 0.1, but by up to 0.4, and its mean frequency by up to 6%.", "The listed modes are at the volume of 0 K, and their Grüneisen parameters are for pressure from all sides. A single mode's is less sure than a group's, above all at a low frequency.", "In a metal the axes are much less sure than their mean.", "Left out are defects, melting and other changes of phase, and any anharmonicity beyond the modes' shift with strain.", "A mean coefficient is over the directions, and at one temperature unless a range is named. The bulk moduli are Reuss's bound. Those at 0 and 300 K are the static lattice's at those temperatures' volumes, so they have only the softening that comes from swelling. The modes are grouped by frequency, and their Grüneisen parameters are weighted by heat capacity. Those, the thermal pressures and any compliances are at the volume of 0 K with zero-point motion, and the mean coefficient is the thermal pressure over three times the modulus there.", "Wavevectors q are in the reciprocal axes of the conventional cell."], "values": {"mean_linear_expansion_at_300_K_1e-6_per_K": 10.5, "expansion_by_axis_at_300_K_1e-6_per_K": {"a": 9.8, "b": 9.8, "c": 11.9}, "thermal_pressure_by_axis_at_300_K_MPa_per_K": {"a": 3.6, "b": 3.6, "c": 3.3}, "compliances_at_0_K_per_TPa": {"S11 + S12": 4.44, "S13": -1.88, "S33": 7.71}, "mean_linear_expansion_by_temperature_1e-6_per_K": {"100 K": 6.8, "200 K": 9.7, "300 K": 10.5, "400 K": 10.8, "500 K": 10.9, "700 K": 11.1, "1000 K": 11.1, "1300 K": 11.2}, "mean_linear_expansion_from_300_to_1000_K_1e-6_per_K": 11.0, "fully_quasi_harmonic_expansion_at_300_K_1e-6_per_K": 11.2, "mean_gruneisen_parameter_at_300_K": 1.59, "mean_frequency_by_third_of_the_modes_cm-1": {"lowest": 111, "middle": 173, "highest": 244}, "gruneisen_parameter_by_third_of_the_modes": {"lowest": 1.6, "middle": 1.7, "highest": 1.5}, "part_of_mean_expansion_by_third_of_the_modes_1e-6_per_K": {"lowest": 3.6, "middle": 3.7, "highest": 3.1}, "thermal_pressure_at_300_K_MPa_per_K": 3.5, "zero_point_swelling_percent_of_volume": 0.42, "volume_at_300_K_Å3_per_atom": 18.06, "density_at_300_K_g_per_cm3": 7.19, "static_bulk_modulus_GPa": 112, "bulk_modulus_at_0_K_GPa": 110, "bulk_modulus_at_300_K_GPa": 106, "heat_capacity_at_constant_pressure_at_300_K_J_per_K_mol_atoms": 23.9, "specific_heat_at_300_K_J_per_g_K": 0.306, "electrons_part_of_heat_capacity_J_per_K_mol_atoms": 0.2, "calculated_wavevectors": [{"at": "q = (0, 0, 1)", "percent_of_zone": 25.0, "modes_as_cm-1_and_gruneisen_parameter": [[65, 1.6], [65, 1.6], [103, 4.2], [124, 1.3], [124, 1.3], [151, 1.4], [159, 2.2], [161, 2.0], [161, 2.0], [211, 1.05], [233, 1.29], [233, 1.29], [246, 2.05], [266, 1.54], [266, 1.54]]}, {"at": "q = (1/2, 0, 1/2)", "percent_of_zone": 50.0, "modes_as_cm-1_and_gruneisen_parameter": [[83, 0.8], [108, 2.5], [108, 1.3], [117, 1.1], [146, 2.2], [159, 2.4], [161, 1.9], [161, 1.0], [182, 1.86], [220, 1.32], [230, 1.26], [236, 1.45], [246, 1.36], [246, 1.44], [252, 2.07]]}, {"at": "q = (1/2, 1/2, 0)", "percent_of_zone": 25.0, "modes_as_cm-1_and_gruneisen_parameter": [[95, 0.4], [108, 0.5], [117, 0.5], [141, 3.0], [150, 1.6], [155, 2.3], [161, 1.7], [162, 1.2], [162, 1.2], [224, 1.36], [229, 0.81], [232, 1.71], [233, 1.33], [256, 1.56], [263, 1.93]]}]}, "structure": {"cell": {"a": 4.143, "c": 10.41}, "sites": [["Ca", "2a", 0, 0, 0], ["Rh", "4d", 0, 0.5, 0.25], ["Ge", "4e", 0, 0, 0.3733]], "relaxed_in": "r²SCAN", "starting_structure": "a calculated one from the Materials Project"}, "ground_state": {"method": "r²SCAN", "program": "dft", "energy_above_hull_meV_per_atom": 0, "magnetic_order": "none"}, "notes_on_the_results": {"notes": ["The wavevectors were chosen by the learned potentials PET-OMAD and PET-MAD, which give 11.4 and 10.1 × 10⁻⁶/K for the mean coefficient at 300 K, on structures that the potentials relaxed and DFT didn't. In our tests such a set typically missed a denser one's mean coefficient by 1%, and one time in ten by 4%, and an axis by three times as much.", "No mode at these wavevectors has a negative Grüneisen parameter.", "In DFT the crystal has no imaginary mode at the wavevectors that were calculated for these numbers, near the volume that zero-point motion gives it. The electrons are smeared by 0.25 eV, which can hide an instability that comes from states near the Fermi level. The crystal is stable throughout the zone in the learned potentials PET-OMAD, PET-MAD and PET-OMat, on structures that the potentials relaxed and DFT didn't.", "A separate calculation of its harmonic spectrum, by frozen waves, found no imaginary mode at its own wavevectors."]}, "run_times": {"this_property": ["The learned potential PET-OMAD, relaxation, and quasi-harmonic phonons in supercells (5-atom unit cell): 67 s on 4 vCPUs (AMD EPYC).", "The learned potential PET-MAD, relaxation, and quasi-harmonic phonons in supercells (5-atom unit cell): 87 s on 4 vCPUs (AMD EPYC).", "The learned potential PET-OMat, relaxation, and quasi-harmonic phonons in supercells (5-atom unit cell): 64 s on 4 vCPUs (AMD EPYC).", "r²SCAN single point, 44 runs: from 13 s (5 atoms, 972 k-points) to 56 s (10 atoms, 168 k-points) on 4 vCPUs (AMD EPYC), summing to 26 min.", "r²SCAN single point, 12 runs (10 atoms, 180 k-points): 11 to 26 s each on 16 vCPUs, summing to 3.3 min.", "Together these used 2.8 vCPU-hours."]}}